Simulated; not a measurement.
{"property": "capture of carriers at a defect's level", "host": "monoclinic HfO₂", "formula": "HfO2", "space_group": "P2_1/c", "defect": "C on a site of O next to Lu on a site of Hf", "symbol": "C_O–Lu_Hf", "level": "(0/-1)", "lies_on": "site 2 of O's 2 kinds (3 Hf at a mean 2.08 Å in the crystal)", "method": "Every value is calculated by DFT, and not measured, in our plane-wave PAW DFT code. Each is under its method's name: the screened hybrid HSE06; DD-r²SCAN, which is r²SCAN with a share of 1/ε∞ = 0.22 of unscreened exact exchange; the middle-range hybrid HISS; or plain r²SCAN, whose gap is too narrow. The cell has 144 sites, on r²SCAN's lattice, with one mean-value k-point and smooth cutoffs centred on 510 eV (HSE06 and HISS) and 540 eV (DD-r²SCAN and r²SCAN). Each charge's start came from a search of many sites, shapes and spins in r²SCAN and HSE06, on an earlier build. HSE06 relaxed those starts. To find two states that a downhill path joins, one charge's structure is then given the other charge and relaxed. Each method relaxed both states at those spins, and followed each along the line through the minima, with closed shells kept unpolarised. Lower electronic states were searched for at both minima's structures, and not at the other points. The points take a looser SCF tolerance than the default, which moved a test's energy by under 0.2 meV. Where the carrier leaves its orbital on the defect, the difference of the two curves is extended as a straight line. Levels have Kumagai and Oba's correction (Phys. Rev. B 89, 195205), and count from that method's own band edges. The ions beyond the cell are added, as a second vibration that a point charge displaces, to the relaxation energies, Huang–Rhys factors, light, barriers and cross-sections. Cross-sections follow Alkauskas, Yan and Van de Walle (Phys. Rev. B 90, 075202), on each method's anharmonic curves. All take HSE06's electron–phonon coupling with the bands within 26 meV of the edge, uncorrected for the cell's charge, and a point charge's Sommerfeld factor at HSE06's harmonic mean mass. That analysis is by our own code. There is no spin–orbit coupling, dispersion term, vibrational entropy or narrowing of the gap by vibrations.", "lab_check": {"result": "This kind missed most of the marks that were set before it was compared with measurements. Only its levels passed. The figures are HSE06's, mostly for Si, Ge and GaN, and no gate oxide or silicon nitride was checked.", "levels": "Passed in HSE06 and DD-r²SCAN, and missed in the other two. 55 of 57 were found, and missed by 0.13 eV on average (10% of the gap), and by up to 0.67. DD-r²SCAN's missed by 0.13, HISS's by 0.18 and r²SCAN's by 0.28. Differences within a host missed by 0.14 eV, which is 90% of their mean size, though those over 0.2 eV had the right sign in 93% of pairs. The only three in oxides (Ga₂O₃ and ZnO) were all about 0.4 eV too shallow (34 to 71% of their depth). HSE06's gaps of GaN and AlN are 8% too narrow, and the other hybrids' 5 to 16% too wide. Oxides' gaps may be further off.", "relaxation_energies": "Missed. 20 were too large by 0.17 eV on average (53% of the measured mean), as an offset and not a factor, and the other hybrids' were larger still. In GaN about 0.07 eV of that comes from how the measured ones are defined. Changes within a host were good to 28%, and those over 0.1 eV had the right sign in 96% of pairs. Ten phonon energies were 37% too low, largely as they leave out the ions beyond the cell.", "light": "Missed. All 16 energies were too low, by 0.45 eV on average (17%; DD-r²SCAN's missed by 12% and HISS's by 11%) and by up to 1.3 in ZnO, though changes over 0.2 eV within a host all had the right sign. Ten widths in GaN were within 11% on average, but their order was unreliable.", "cross_sections": "Missed badly. 30 of 44 got a value. The 16 that release under three times their relaxation energy were off by a median factor of 10, and by up to 10⁵. The other 14 were off by a median factor of about 6,000, and by up to 10¹⁰ or more, nearly all too low, as were all 7 at attractive centres.", "barriers": "Missed. The cross-sections' own had a value for only 11, which missed by 0.02 eV on average, or as much as their size. Of the 16 classical barriers on the curves, 8 were under 0.1 eV, and the rest were 0.12 to 2.3 eV. So a high barrier or a small cross-section here doesn't show that the real capture is slow."}, "known_error": "A random sample, of 69 levels of 25 defects, was repeated in HSE06 in a cell about twice as large, at one k-point. In gaps over 2 eV the levels moved by 0.3% of the gap on average, the relaxation energies by 1.5% of their mean and the barriers by 5% of theirs. In narrower gaps those were 1.3%, 7% and 27%, the last mostly in a few cases. Cross-sections typically moved under twofold, but at worst by over 10⁵ (in Ge). By the later, fuller set of those repeats, about one in nine distances between the minima, and one in seven Huang–Rhys factors, moved by 10% or more. Searching 26 crossings in all coordinates changed their barriers by about 20% of their mean, and lowered 5 by over 0.1 eV. In a small cell, VASP's HSE06 repeated 172 sums of the two relaxation energies to 0.3% of their mean in the wider gaps, and to 0.5% in the narrower. In one more it ended in another electronic state, and was 55% higher. A barrier that rests on an extended curve is rough. Searching 61 defects again, with three times the random moves, found a lower state at 7 of their 183 stable charges (4%).", "definitions": "Q is the mass-weighted distance along the straight line from the higher charge's minimum (x = 0) to the lower's (x = 1). A charge's relaxation energy is its energy at the other's structure above its own minimum. Its phonon energy is from the cell's curvature along Q about that minimum, and its Huang–Rhys factor counts the phonons in its relaxation. A barrier on the curves is the least classical energy at which the two states meet, with the carrier at its band's edge. Tunnelling or a crossing off the line can make a real activation energy far lower, and a repulsive centre's field adds to it. Marcus's is (released − λ)²/4λ, for the mean relaxation energy λ, where the two are within twofold. A capture is inverted if it releases more than the final charge's relaxation energy. Light's energies are vertical ones, between the level and that band's edge. They're given where they lie in the gap and both charges keep the carrier on the defect, and don't show that it glows. A width is at half height, for a Gaussian. It takes one vibration along the line for all those in the cell, and so is narrower than they would give wherever soft and stiff ones both take part. A cross-section is for direct capture by many phonons alone, into one final structure, and is the coefficient over √(3kT/m), with the density-of-states mass. It leaves out capture through excited or hydrogen-like states, other vibrations, Auger capture and light, so a real one can be far larger. The carrier is taken to be in its band, though many oxides trap holes by themselves. A host's atom between the sites, with an empty site beside it, has sometimes just swung aside by about 1 Å, with its bonds whole. A small v is a vacancy.", "notes_with_values_in_HSE06_unless_they_name_another_method": ["In this host HSE06 traps a hole with no defect, about 0.11 eV from its band's edge. So a defect binds one only by as much as its level is deeper than that.", "Some of these results are doubtful; see the notes after them."], "band_gap_eV": {"HSE06": 5.72, "DD-r²SCAN": 6.58, "HISS": 6.58, "r²SCAN": 4.59}, "level_above_valence_band_eV": {"HSE06": 3.65, "DD-r²SCAN": 4.21, "HISS": 4.4, "r²SCAN": 2.87}, "distance_between_the_minima_u½Å": {"HSE06": 5.28, "DD-r²SCAN": 5.22, "HISS": 5.29, "r²SCAN": 5.16}, "longest_move_of_an_atom_Å": {"HSE06": 0.51, "DD-r²SCAN": 0.51, "HISS": 0.51, "r²SCAN": 0.5}, "part_of_each_relaxation_energy_from_ions_beyond_the_cell_eV": 0.28, "states": [{"charge": 0, "net_spin_μB": 1, "structure_in_HSE06": "One C lies 0.81 Å from a 3-fold site of O, with 1 O at 1.46 Å and 2 Hf at 2.14 to 2.22 Å. One Lu lies on a 7-fold site of Hf, with 6 O at 2.14 to 2.33 Å. Those two atoms are 2.87 Å apart.", "relaxation_energy_eV": {"HSE06": 1.54, "DD-r²SCAN": 1.6, "HISS": 1.68, "r²SCAN": 1.45}, "phonon_energy_meV": {"HSE06": 20, "DD-r²SCAN": 20, "HISS": 21, "r²SCAN": 19}, "Huang_Rhys_factor": {"HSE06": 68.0, "DD-r²SCAN": 69.0, "HISS": 71.0, "r²SCAN": 64.0}}, {"charge": -1, "net_spin_μB": 0, "structure_in_HSE06": "One C lies between the sites, with 1 O at 1.57 Å and 3 Hf at 2.17 to 2.36 Å. One Lu lies on a 7-fold site of Hf, with 6 O at 2.12 to 2.29 Å. A 3-fold site of O is empty, 1.27 Å from the C and 2.22 Å from the Lu. Those two atoms are 3.25 Å apart.", "relaxation_energy_eV": {"HSE06": 1.29, "DD-r²SCAN": 1.31, "HISS": 1.36, "r²SCAN": 1.2}, "phonon_energy_meV": {"HSE06": 26, "DD-r²SCAN": 26, "HISS": 27, "r²SCAN": 25}, "Huang_Rhys_factor": {"HSE06": 42.0, "DD-r²SCAN": 43.0, "HISS": 44.0, "r²SCAN": 41.0}}], "electron_capture": {"reaction": "C_O–Lu_Hf(0) + e⁻ → C_O–Lu_Hf(-1)", "centre": "neutral", "energy_released_eV": {"HSE06": 2.07, "DD-r²SCAN": 2.37, "HISS": 2.18, "r²SCAN": 1.71}, "Marcus's_barrier_eV": {"HSE06": 0.08, "DD-r²SCAN": 0.14, "HISS": 0.07, "r²SCAN": 0.03}, "emitted_light_eV": {"HSE06": 0.78, "DD-r²SCAN": 1.06, "HISS": 0.82, "r²SCAN": 0.51}, "its_width_at_0_K_eV": {"HSE06": 0.41, "DD-r²SCAN": 0.42, "HISS": 0.42}, "absorbed_light_that_frees_the_carrier_eV": {"HSE06": 3.61, "DD-r²SCAN": 3.97, "HISS": 3.86, "r²SCAN": 3.16}, "doubts_on_the_cross_section": "With the coupling at C_O–Lu_Hf(0) instead, HSE06 gives 5e-19 cm².", "direct_multiphonon_cross_section_at_300_K_cm²": {"HSE06": 3.1e-17, "DD-r²SCAN": 6.1e-19, "HISS": 2.2e-17, "r²SCAN": 7.8e-16}, "its_range_among_the_hybrids_in_decades": 1.7, "in_HSE06": {"coupling_eV_per_u½Å": 0.012, "coupling_taken_at": "C_O–Lu_Hf(-1)", "Sommerfeld_factor_at_300_K": 1.0, "coefficient_at_300_K_cm³_per_s": 2.9e-10, "cross_section_cm²": {"150 K": 2e-17, "450 K": 5.6e-17}, "its_activation_energy_near_300_K_eV": 0.03}}, "hole_capture": {"reaction": "C_O–Lu_Hf(-1) + h⁺ → C_O–Lu_Hf(0)", "centre": "attractive", "energy_released_eV": {"HSE06": 3.65, "DD-r²SCAN": 4.21, "HISS": 4.4, "r²SCAN": 2.87}, "barrier_rests_on_an_extended_curve_in": "HSE06, DD-r²SCAN, HISS and r²SCAN", "Marcus's_barrier_eV": {"HSE06": 0.89, "DD-r²SCAN": 1.3, "HISS": 1.37, "r²SCAN": 0.45}, "emitted_light_eV": {"HSE06": 2.11, "DD-r²SCAN": 2.61, "HISS": 2.72, "r²SCAN": 1.42}, "its_width_at_0_K_eV": {"HSE06": 0.51, "DD-r²SCAN": 0.53, "HISS": 0.53, "r²SCAN": 0.49}, "absorbed_light_that_frees_the_carrier_eV": {"HSE06": 4.94, "DD-r²SCAN": 5.52, "HISS": 5.76, "r²SCAN": 4.08}, "doubts_on_the_cross_section": "An attractive centre often captures much faster through its hydrogen-like states.", "direct_multiphonon_cross_section_at_300_K_cm²": {"HSE06": "under 1e-24", "DD-r²SCAN": "under 1e-24", "HISS": "under 1e-24", "r²SCAN": 3.6e-20}, "in_HSE06": {"coupling_eV_per_u½Å": 0.0021, "coupling_taken_at": "C_O–Lu_Hf(0)", "Sommerfeld_factor_at_300_K": 15.0}}, "agreement_between_methods": {"the_level_lies": {"in the gap's upper half": "HSE06, DD-r²SCAN, HISS and r²SCAN"}, "the_lower_barrier_on_the_curves_is": {"the electron's": "HSE06, DD-r²SCAN, HISS and r²SCAN"}, "the_electron's_capture_is": {"inverted": "HSE06, DD-r²SCAN, HISS and r²SCAN"}, "the_hole's_capture_is": {"inverted": "HSE06, DD-r²SCAN, HISS and r²SCAN"}, "range_of_λ_among_the_hybrids_as_percent_of_its_mean": 7}, "atoms_in_HSE06": {"orbital_that_takes_the_carrier": "By Löwdin's projections at x = 0.4 and one k-point, which can make like atoms differ, it has 53% on C1 (mostly p), 8% on Hf1 (mostly d), 8% on Hf3 (mostly d) and 6% on Hf2 (mostly d), and 2% on the half of the atoms that is furthest from the defect.", "bonds_and_near_distances_that_change_most_Å_from_0_to_-1": ["Hf3–C1 3.061 → 2.363", "C1–Lu1 2.870 → 3.255", "Hf3–O13 2.154 → 2.317", "Hf3–O12 2.170 → 2.323", "Hf2–O11 2.208 → 2.347", "Hf3–O1 2.214 → 2.090"], "columns": "atom | place at x = 0, in Å from the defect's middle | move to x = 1, in Å | moments at x = 0 and 1, in μB | Bader charges likewise", "nearest_atoms": ["Lu1 | -0.37 0.34 -1.35 | -0.02 0.02 -0.07 | 0.02 0.00 | 2.23 2.21", "C1 | 0.37 -0.34 1.35 | -0.21 0.21 0.42 | 0.57 0.00 | -0.58 -1.06", "O1 | 0.21 -0.85 2.70 | -0.09 -0.29 0.25 | 0.09 0.00 | -1.27 -1.23", "O2 | 1.47 1.36 -0.96 | -0.02 -0.05 0.03 | 0.00 0.00 | -1.37 -1.38", "O3 | 0.83 -1.29 -2.04 | -0.02 -0.02 0.01 | 0.00 0.00 | -1.37 -1.38", "Hf1 | -0.96 -2.00 1.20 | 0.06 0.06 0.05 | 0.07 0.00 | 2.60 2.58", "O4 | -1.04 1.81 -2.81 | -0.01 0.01 -0.03 | 0.00 0.00 | -1.41 -1.41", "Hf2 | 2.23 0.79 0.89 | -0.16 -0.07 0.08 | 0.05 0.00 | 2.67 2.64", "O5 | -1.96 -0.91 -0.34 | 0.07 0.03 0.00 | 0.01 0.00 | -1.42 -1.43", "O6 | -1.48 1.90 -0.12 | 0.02 0.00 -0.01 | 0.01 0.00 | -1.41 -1.41", "O7 | -1.52 -0.79 -3.03 | 0.00 0.00 -0.02 | 0.00 0.00 | -1.41 -1.41", "O8 | 2.87 -0.75 2.23 | -0.02 -0.04 0.02 | 0.01 0.00 | -1.39 -1.40", "O9 | 0.89 -2.99 1.54 | 0.06 0.03 -0.04 | 0.03 0.00 | -1.37 -1.38", "O10 | 1.01 2.34 1.52 | 0.04 0.10 -0.05 | 0.03 0.00 | -1.35 -1.35", "O11 | 3.81 1.89 -0.18 | -0.04 -0.02 0.02 | 0.00 0.00 | -1.41 -1.41", "O12 | -2.78 -0.82 4.85 | 0.01 0.00 -0.01 | 0.00 0.00 | -1.41 -1.41", "O13 | -2.28 1.81 5.06 | -0.01 0.04 -0.02 | 0.00 0.00 | -1.41 -1.41"]}, "curves_in_HSE06": {"columns": "x | Q in u½Å | the cell's energy in eV above its own minimum, of C_O–Lu_Hf(0) | of C_O–Lu_Hf(-1). Brackets mark a point that the curve leaves out, as one charge's electrons are changing their state there or before it, and a dash one that wasn't obtained.", "points": ["-1.24 | -6.53 | 2.613 | 4.442", "-0.94 | -4.96 | 1.420 | 3.122", "-0.65 | -3.41 | 0.629 | 2.187", "-0.34 | -1.82 | 0.164 | 1.526", "0.00 | 0.00 | 0.000 | 1.002", "0.20 | 1.06 | 0.048 | 0.737", "0.40 | 2.11 | 0.188 | 0.482", "0.60 | 3.17 | 0.422 | 0.251", "0.80 | 4.23 | 0.767 | 0.074", "1.00 | 5.28 | 1.255 | 0.000", "1.29 | 6.81 | (1.899) | 0.230", "1.45 | 7.65 | – | 0.646", "1.62 | 8.56 | – | 1.457", "1.78 | 9.39 | – | 2.666"]}, "host_crystal": {"primitive_cell_Å": ["5.1136 0.0000 -0.0068", "0.0000 5.1816 0.0000", "-0.8647 0.0000 5.2237"], "supercell_matrix": [[-1, 2, -1], [1, 2, 1], [2, -1, -1]], "nearest_image_Å": 12.4, "means_over_directions_in_r²SCAN": {"optical_permittivity": 4.55, "static_permittivity": 17.6, "mean_longitudinal_optical_phonon_meV": 83}, "masses_of_one_band_and_valley_in_HSE06": {"electron": {"density_of_states": 1.6, "harmonic_mean": 1.3}, "hole": {"density_of_states": 3.1, "harmonic_mean": 2.7}}}, "notes_on_the_results": {"notes_with_values_in_HSE06_unless_they_name_another_method": ["This C_O–Lu_Hf(-1) lies 0.17 eV above the lowest that was found at that charge, which lies on site 1 of O's 2 kinds (4 Hf at a mean 2.20 Å in the crystal). The level between the two charges' lowest states, which needs a change of site, is at 3.48 eV from the valence band's edge.", "In C_O–Lu_Hf(-1), C has left its site.", "C_O–Lu_Hf(-1) is never the lowest charge (a negative U), by at least 0.02 eV: 0 and -3 are equal at 3.46 eV from the valence band's edge, though their lowest states and its own aren't all on one kind of site."]}, "run_times": ["HSE06 relaxation and search for lower electronic states in our DFT code, 4 runs (144 atoms): 30 to 38 s each on one H100.", "HSE06 in our DFT code: both charges' relaxations, the points of both curves, and the searches for lower electronic states (144 atoms): 283 s on one H100.", "HSE06 relaxation of the perfect supercell, and band edges in the primitive cell, in our DFT code (144 atoms): 19 s on one H200.", "HSE06 electron–phonon couplings with the band edges in our DFT code (144 atoms): 177 s on one H100.", "DD-r²SCAN in our DFT code: both charges' relaxations, the points of both curves, and the searches for lower electronic states (144 atoms): 349 s on one H100.", "DD-r²SCAN relaxation of the perfect supercell, and band edges in the primitive cell, in our DFT code (144 atoms): 17 s on one H200.", "HISS in our DFT code: both charges' relaxations, the points of both curves, and the searches for lower electronic states (144 atoms): 336 s on one H100.", "HISS relaxation of the perfect supercell, and band edges in the primitive cell, in our DFT code (144 atoms): 49 s on one H200.", "r²SCAN in our DFT code: both charges' relaxations, the points of both curves, and the searches for lower electronic states (144 atoms): 1,621 s on 32 vCPUs (AMD EPYC 9755).", "r²SCAN relaxation of the perfect supercell, and band edges in the primitive cell, in our DFT code (144 atoms): 20 s on 32 vCPUs (AMD EPYC)."]}